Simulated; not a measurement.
{"formula": "VCoNi", "space_group": "Cmcm", "property": "optical response and colour of a metal", "method": {"name": "r²SCAN", "program": "dft", "known_error": "In our tests on 21 metals, its reflectance near 633 nm missed the measured one by 4 percentage points in the median, but by 19 to 28 in copper, TiN and AuAl₂, and in an earlier test by 38 in VN."}, "notes": ["The spectrum is that of independent particles, without local fields or spin–orbit coupling. The free electrons' damping isn't calculated, but taken as 0.1 eV. The transitions between bands are smeared by 0.1 eV, and their lifetimes, which would smooth peaks and dips, are left out.", "A reflectance is a flat surface's at normal incidence, and the colour is that of its mirror reflection in daylight. They and ε are means over polarisations. The film is free-standing and has that mean ε, and the sunlight is AM1.5G. The sphere is far smaller than the wavelength, and a value for a range is a mean over photon energy.", "These are the figures of the magnetic order that is given, and can change much with that order. The plasma energy and colour can be far off if the moments are false.", "The lowest plasmon is taken as the first energy at which ε₁ rises through zero with an ε₂ under 2, or under 5 if that zero is sharp. The strongest peak of energy loss can lie far higher. Over 8 eV ε₁ often grazes zero, so the plasmon can be many eV wide, and another zero could have counted. Its energy hasn't been tested against measurement.", "The remaining notes are on the crystal's structure and ground state.", "r²SCAN puts the magnetic metals Cr, Fe and Co too low in energy beside many of their compounds, so one that has been made can seem unstable, most of all where that element is among its competing phases.", "r²SCAN can give a metal moments that are too large, or that the real one lacks, and can choose the wrong order."], "caution": "The crystal's structure or ground state is in some doubt; see the notes after the results.", "structure": {"cell": {"a": 3.065, "b": 11.542, "c": 3.843}, "sites": [["V", "4c", 0, 0.0952, 0.25], ["Co", "4c", 0, 0.4252, 0.25], ["Ni", "4c", 0, 0.7551, 0.25]], "relaxed_in": "r²SCAN", "starting_structure": "a calculated one from the Alexandria database"}, "values": {"unscreened_plasma_energy_of_free_electrons_eV": 2.44, "least_unscreened_plasma_energy_over_polarisations_eV": 1.16, "polarisation_of_plasmon_and_onset": "along c", "lowest_plasmon_eV": 14.97, "interband_onset_eV": null, "reflectance_percent": {"450 nm": 62, "550 nm": 64, "633 nm": 63, "650 nm": 63}, "permittivity_at_633_nm": {"ε1": 11, "ε2": 46}, "interband_ε2": {"0.5 eV": 42, "0.75 eV": 62, "1 eV": 50, "1.25 eV": 36, "1.5 eV": 44, "2 eV": 46, "3 eV": 26, "5 eV": 8.3}, "colour_CIELAB": {"L*": 84, "a*": -1, "b*": 2, "C*": 2}, "sunlight_absorbed_by_an_opaque_piece_percent": 37, "daylight_through_a_10_nm_film_percent": 9, "width_of_hyperbolic_range_eV": 0.0, "absorption_of_a_small_sphere_in_water_um2_per_um3": {"400 to 700 nm": 7.9, "700 to 1350 nm": 2.7}, "mean_interband_ε2_from_800_to_2500_nm": 48}, "ground_state": {"method": "r²SCAN", "program": "dft", "energy_above_hull_meV_per_atom": 42, "magnetic_order": "antiferromagnetic"}, "notes_on_the_results": {"notes": ["The free electrons' plasma energy is 2.44 eV (2.5 along a, 1.2 along b and 3.2 along c). The plasmon is given for light polarised along c, where the crystal conducts best. That polarisation's ε₁ first rises through zero at 0.39 eV, but with an ε₂ of 38 that is too damped to count as a plasmon. The lowest zero that is sharp, or has little loss, is the plasmon at 14.97 eV.", "Up to 8 eV, the mean ε₂ of the transitions between bands has local peaks of 62 at 0.8 eV, 46 at 2.0 eV and 5.2 at 7.0 eV. For light polarised along c, the ε₂ of the transitions between bands is already over 1 at 0.3 eV, the lowest energy that is looked at, so no onset is given. A clear window, in which it stays under 1 just above the plasmon, is looked for only where the plasmon lies under 5 eV.", "At 633 nm, depending on the polarisation, it reflects 62% along a, 64% along b and 64% along c, a contrast of 2 points.", "The absorption of a small sphere of it in water has no strong, clear peak between 0.5 and 5 eV, but rises to 54 μm² per μm³ by 5 eV. The sphere's plasmon needs ε₁ near −3.5 and a small ε₂.", "From 2.08 eV to 2.37 eV, ε₁ is negative for one polarisation and positive for another, and that is the widest of several such stretches. But to count as hyperbolic it has to be larger in size than ε₂ in both, and no such range is 0.05 eV wide. Within that stretch it comes nearest at 2.25 eV, where ε is 2.9 + 37i along a, −2.1 + 44i along b and −2.9 + 37i along c.", "The remaining notes are on the crystal's structure and ground state.", "The crystal's relaxation moved far from the starting structure.", "Against the structure on which the magnetic orders were first compared, the lowest one's relaxation strains the crystal by up to 3.7% and shifts atoms by up to 0.12 Å."]}, "run_times": {"this_property": ["r²SCAN single point with independent-particle optics (6 atoms, 1,536 k-points, 768-point k-mesh for the optics, 102 bands, k·p interpolation between the k-points, spin-polarised): 62 s on 16 vCPUs (AMD EPYC)."]}}